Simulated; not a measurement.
{"material": "amorphous SiO₂/largely crystalline HfO₂ with an oxide layer of 75% Th and 25% Al", "family": "dipole layers between amorphous silica and largely crystalline hafnia", "design": {"dopant": "Th", "codopant": "Al", "share": 25}, "added_cations_1e14_per_cm2": {"Al": 1.81, "Th": 5.44}, "method": "Learned potentials made this structure. NEP89 quenched the two films, and PET-MAD relaxed them, and then, with every mass set to 25 u, melted the middle of the stack at 5000 K, held it at 3200 K for 4.5 ps, cooled it to 1400 K in 9 ps and then to 100 K, and relaxed it. r²SCAN at 500 eV (PAW, Γ point, dipole correction) then relaxed it for up to 12 steps, towards 0.12 eV/Å. Atoms tagged 0 stayed where the potentials put them, and those tagged 2 moved as one body. The undoped stacks' and crystalline oxides' values were calculated beforehand in the DFT code, with the same PAW files. A threshold shift is the vacuum step of a blank, which is the same stack with a layer of HfO₂, less this stack's.", "check_against_measurements": "This method missed its check: for six elements, differences between mean shifts were 0.32 V off, where 0.25 was allowed and predicting no change gives 0.44. That supports a large change's direction, and not its size. The other quantities are unchecked. Measured with Al alone, in other stacks: +40 mV for each 10¹⁴/cm² (Suarez-Segovia et al., IEEE Electron Device Letters), and +0.12 V for 0.56 nm of its oxide (Zheng et al., IEEE Transactions on Electron Devices, 2022). No measured shift was compared for Th.", "limits": "There is no silicon channel, gate metal or fixed charge, and the layer was put at the interface by hand. The potentials have no explicit long-range electrostatics. PET-MAD's energies favour large dipoles more than r²SCAN's do, so it probably exaggerates differences between layers. The slab's free faces can set its gap. The melt's height is fixed by an assumed volume for each oxide, which the added thickness mostly repeats.", "note": "This is one small glass. Its step scatters from glass to glass by 0.6 to 1.2 V, depending on the layer, so only the mean of many is a prediction. A state's shares are as the DFT code divides it among the atoms, and another division would give other shares.", "zero_of_the_shifts": "The blank only adds HfO₂ to HfO₂, which should shift nothing, yet its vacuum step lies 0.26 ± 0.05 V from that of the stack with no layer, for an unknown cause. So the zero of these shifts is unsure by about that much, and those from the blank were mostly more negative than the measured ones. This layer's mean shift is negative from the blank and positive from the stack with no layer, so the calculation doesn't show which way it moves a threshold.", "threshold_shift_of_all_cells_V": {"mean": -0.252, "standard_error": 0.064, "cells": 127, "mean_from_the_stack_with_no_layer": 0.019}, "r2SCAN": {"vacuum_step_hafnia_less_silica_eV": -1.888, "slab_gap_eV": 4.139, "highest_filled_state_shares": {"O": 0.94, "Si": 0.03, "Hf": 0.0, "Th": 0.03, "Al": 0.0}, "lowest_empty_state_shares": {"O": 0.37, "Si": 0.0, "Hf": 0.51, "Th": 0.12, "Al": 0.0}, "threshold_shift_V": 0.872, "largest_force_left_eV_per_angstrom": 0.107, "dopants": {"Al": {"effective_coordination_number": 3.99, "oxygen_bond_angstrom": 1.742, "share_of_its_oxygens_on_Si": 0.57, "share_of_its_oxygens_on_Hf": 0.43}, "Th": {"effective_coordination_number": 5.65, "oxygen_bond_angstrom": 2.329, "share_of_its_oxygens_on_Si": 0.59, "share_of_its_oxygens_on_Hf": 0.41}}, "Si_O_Si_bridges": 39, "oxygens_on_one_Si": 18, "O_O_bonds": 0}, "structure_from_the_learned_potentials": {"cell_angstrom": [10.5, 10.5, 30.0], "elements": "O Si O O O Si Si Si Si O O Si O O O O Si O O O O O O Si O Si O O O O O Si O O O O Si O O Si O O Si O Si Si O O O Si Si Si Si O Si Si O Si O O O Si Si O O O O O O O O O O Hf O O O Hf Hf Hf O O O Hf O O O O Hf Hf Hf Hf O Hf Hf O O O O O Hf Hf O O O Hf Hf Hf O O O O O O O Hf O O O O O O O Hf O O Hf Hf Hf O O Hf O O O O Hf O O O O O O Hf O O Th O O O Th Al Th O O Th O O O O Th O Al O O O Th", "tags": "10011101111111000001100011010111011110101011100001010001110100000111000122221112212121111111212211222121222122221112111221121212211122112211221211111111111111111111111", "positions_angstrom": [[5.856, 10.02, 12.977], [4.524, 10.298, 6.136], [1.972, 4.996, 6.682], [3.054, 10.475, 9.923], [1.568, 4.749, 10.714], [2.366, 1.148, 10.753], [3.104, 3.962, 7.252], [9.794, 2.843, 13.209], [5.739, 8.966, 11.677], [9.241, 6.699, 10.632], [7.511, 6.75, 19.477], [0.466, 9.056, 13.243], [3.986, 1.761, 15.592], [7.23, 3.977, 11.172], [4.598, 0.019, 7.774], [3.506, 0.895, 5.473], [0.924, 6.164, 7.147], [7.426, 4.479, 6.529], [9.435, 8.549, 8.846], [9.335, 2.285, 14.661], [9.146, 4.318, 12.873], [1.912, 10.171, 7.077], [0.801, 6.593, 8.716], [9.848, 1.529, 6.48], [2.01, 8.75, 13.15], [7.698, 6.986, 11.145], [3.828, 8.836, 5.912], [9.294, 1.825, 12.078], [4.62, 3.964, 6.585], [0.76, 1.129, 10.43], [4.085, 4.669, 11.37], [10.4, 7.525, 9.698], [3.237, 8.404, 8.43], [5.946, 2.76, 16.774], [7.294, 8.501, 11.392], [2.575, 1.086, 12.343], [5.31, 1.327, 16.433], [7.57, 10.186, 7.729], [8.809, 1.092, 20.092], [2.565, 8.672, 6.956], [10.204, 9.881, 12.098], [9.697, 3.078, 6.887], [7.511, 4.558, 12.684], [4.784, 7.832, 12.245], [6.468, 9.735, 14.487], [2.15, 1.126, 6.356], [9.974, 0.565, 7.793], [9.91, 5.659, 6.763], [6.497, 2.114, 7.116], [2.981, 4.15, 10.241], [7.138, 0.727, 6.546], [9.91, 0.649, 11.163], [8.919, 4.444, 7.235], [8.658, 4.427, 8.853], [4.135, 9.626, 9.059], [7.26, 4.69, 9.701], [5.31, 9.393, 10.15], [3.776, 4.902, 12.942], [6.092, 4.233, 8.731], [6.348, 0.541, 15.47], [2.488, 2.455, 7.251], [8.942, 10.105, 8.611], [6.124, 3.7, 7.188], [1.508, 7.546, 6.473], [8.492, 1.073, 5.701], [6.892, 6.257, 9.958], [8.78, 0.273, 10.071], [0.888, 7.753, 10.924], [3.309, 4.565, 8.717], [6.03, 0.002, 5.6], [0.724, 1.404, 5.623], [2.99, 2.545, 10.241], [3.749, 2.744, 22.709], [5.499, 3.861, 22.991], [0.252, 5.271, 22.509], [5.492, 5.232, 24.46], [2.913, 9.46, 15.762], [7.053, 10.437, 20.357], [7.355, 4.972, 20.211], [7.252, 1.278, 24.1], [7.25, 0.022, 22.518], [9.464, 2.23, 17.272], [1.998, 10.482, 24.472], [10.294, 0.937, 15.96], [7.246, 7.995, 22.701], [0.501, 4.21, 18.762], [8.167, 7.518, 16.94], [2.036, 9.396, 20.901], [8.874, 8.187, 18.766], [3.623, 8.149, 20.34], [0.553, 5.409, 20.42], [9.655, 2.7, 19.194], [3.737, 5.272, 22.509], [9.326, 8.308, 15.48], [9.003, 3.86, 22.994], [8.996, 5.235, 24.461], [8.931, 9.139, 20.795], [5.563, 4.23, 20.848], [9.004, 10.482, 24.47], [5.5, 10.483, 24.474], [5.497, 9.113, 23.001], [3.754, 4.936, 20.273], [3.746, 0.02, 22.517], [1.497, 1.557, 14.871], [0.252, 2.745, 22.711], [3.743, 6.523, 24.094], [2.0, 3.862, 22.997], [0.184, 10.379, 20.432], [0.251, 0.023, 22.513], [0.245, 7.997, 22.704], [5.503, 2.425, 24.52], [1.992, 7.675, 24.524], [9.194, 4.198, 20.837], [0.696, 7.505, 16.499], [1.511, 0.551, 17.174], [3.75, 1.276, 24.1], [9.571, 5.187, 15.959], [10.217, 6.567, 18.989], [6.219, 5.415, 16.808], [2.002, 2.425, 24.528], [5.497, 7.673, 24.522], [4.783, 5.588, 14.009], [5.368, 9.109, 20.865], [7.244, 6.526, 24.09], [0.818, 3.325, 13.03], [7.242, 5.271, 22.505], [1.707, 9.006, 17.389], [8.997, 9.113, 22.997], [0.251, 1.274, 24.101], [5.648, 1.333, 20.248], [2.273, 6.521, 20.382], [0.512, 5.557, 17.165], [7.253, 2.746, 22.707], [8.993, 7.675, 24.521], [2.08, 4.693, 16.428], [2.018, 4.007, 20.922], [1.995, 9.113, 22.997], [3.745, 7.996, 22.71], [0.918, 1.559, 19.74], [4.674, 6.564, 19.466], [1.996, 5.233, 24.471], [9.0, 2.426, 24.527], [7.152, 9.34, 18.703], [0.245, 6.527, 24.094], [5.649, 8.571, 15.293], [0.131, 9.825, 14.66], [5.784, 7.493, 17.476], [2.502, 5.923, 13.159], [4.658, 0.622, 17.738], [7.499, 6.184, 12.547], [0.508, 5.878, 12.219], [2.67, 0.675, 15.807], [4.203, 4.449, 16.03], [10.168, 7.63, 13.621], [3.445, 3.519, 13.726], [3.668, 1.456, 19.561], [7.935, 3.847, 18.668], [7.976, 9.248, 14.406], [3.324, 8.82, 18.524], [0.292, 9.129, 18.891], [3.703, 7.789, 14.218], [3.749, 3.505, 18.843], [2.194, 2.329, 13.465], [9.495, 9.793, 16.845], [3.951, 6.732, 16.397], [6.909, 3.924, 14.011], [7.859, 3.811, 16.181]]}, "structure_after_r2SCAN": {"cell_angstrom": [10.5, 10.5, 30.0], "elements": "O Si O O O Si Si Si Si O O Si O O O O Si O O O O O O Si O Si O O O O O Si O O O O Si O O Si O O Si O Si Si O O O Si Si Si Si O Si Si O Si O O O Si Si O O O O O O O O O O Hf O O O Hf Hf Hf O O O Hf O O O O Hf Hf Hf Hf O Hf Hf O O O O O Hf Hf O O O Hf Hf Hf O O O O O O O Hf O O O O O O O Hf O O Hf Hf Hf O O Hf O O O O Hf O O O O O O Hf O O Th O O O Th Al Th O O Th O O O O Th O Al O O O Th", "tags": "10011101111111000001100011010111011110101011100001010001110100000111000122221112212121111111212211222121222122221112111221121212211122112211221211111111111111111111111", "positions_angstrom": [[6.19, 10.092, 12.845], [4.524, 10.298, 6.136], [1.972, 4.996, 6.682], [3.065, 10.458, 9.94], [1.63, 4.666, 10.734], [2.427, 1.198, 10.712], [3.104, 3.962, 7.252], [9.928, 2.844, 13.193], [5.951, 9.043, 11.562], [9.313, 6.642, 10.596], [8.157, 6.855, 19.409], [0.822, 9.175, 13.082], [4.468, 1.909, 15.439], [7.261, 4.002, 11.214], [4.598, 0.019, 7.774], [3.506, 0.895, 5.473], [0.924, 6.164, 7.147], [7.426, 4.479, 6.529], [9.435, 8.549, 8.846], [9.582, 2.258, 14.661], [9.212, 4.298, 12.911], [1.912, 10.171, 7.077], [0.801, 6.593, 8.716], [9.848, 1.529, 6.48], [2.374, 8.93, 12.971], [7.784, 6.973, 11.108], [3.828, 8.836, 5.912], [9.414, 1.844, 12.06], [4.62, 3.964, 6.585], [0.836, 1.272, 10.326], [4.19, 4.778, 11.243], [10.422, 7.536, 9.69], [3.237, 8.404, 8.43], [6.483, 2.783, 16.694], [7.476, 8.524, 11.24], [2.57, 1.147, 12.308], [5.781, 1.407, 16.276], [7.57, 10.186, 7.729], [9.414, 1.19, 19.987], [2.565, 8.672, 6.956], [10.445, 9.941, 11.976], [9.697, 3.078, 6.887], [7.582, 4.59, 12.725], [5.041, 7.895, 12.169], [6.849, 9.766, 14.326], [2.15, 1.126, 6.356], [9.974, 0.565, 7.793], [9.91, 5.659, 6.763], [6.497, 2.114, 7.116], [3.061, 4.143, 10.23], [7.138, 0.727, 6.546], [10.03, 0.709, 11.089], [8.919, 4.444, 7.235], [8.658, 4.427, 8.853], [4.135, 9.626, 9.059], [7.263, 4.677, 9.711], [5.389, 9.453, 10.082], [3.901, 5.002, 12.812], [6.092, 4.233, 8.731], [6.768, 0.566, 15.318], [2.488, 2.455, 7.251], [8.942, 10.105, 8.611], [6.124, 3.7, 7.188], [1.508, 7.546, 6.473], [8.492, 1.073, 5.701], [6.92, 6.248, 9.967], [8.847, 0.301, 10.067], [0.932, 7.768, 10.901], [3.309, 4.565, 8.717], [6.03, 0.002, 5.6], [0.724, 1.404, 5.623], [3.181, 2.54, 10.231], [4.365, 2.87, 22.575], [6.115, 3.987, 22.856], [0.868, 5.397, 22.374], [6.108, 5.358, 24.325], [3.362, 9.62, 15.612], [7.629, 10.546, 20.206], [7.954, 5.095, 20.114], [7.868, 1.404, 23.966], [7.865, 0.147, 22.384], [9.983, 2.312, 17.226], [2.614, 10.608, 24.338], [10.728, 0.987, 15.911], [7.862, 8.121, 22.566], [1.088, 4.317, 18.627], [8.656, 7.567, 16.822], [2.651, 9.521, 20.764], [9.448, 8.3, 18.616], [4.232, 8.25, 20.218], [1.16, 5.528, 20.266], [10.261, 2.811, 19.11], [4.353, 5.398, 22.374], [9.765, 8.405, 15.364], [9.618, 3.986, 22.859], [9.611, 5.36, 24.326], [9.54, 9.236, 20.662], [6.156, 4.332, 20.726], [9.62, 10.608, 24.336], [6.115, 10.609, 24.339], [6.112, 9.239, 22.866], [4.367, 5.045, 20.113], [4.362, 0.146, 22.382], [1.893, 1.72, 14.922], [0.867, 2.871, 22.577], [4.358, 6.649, 23.96], [2.615, 3.988, 22.862], [0.768, 10.47, 20.296], [0.866, 0.148, 22.378], [0.861, 8.122, 22.57], [6.119, 2.551, 24.385], [2.607, 7.801, 24.389], [9.807, 4.311, 20.718], [1.252, 7.606, 16.333], [2.005, 0.59, 17.132], [4.366, 1.401, 23.966], [10.108, 5.25, 15.821], [10.831, 6.68, 18.83], [6.7, 5.483, 16.694], [2.618, 2.55, 24.393], [6.113, 7.798, 24.388], [4.995, 5.686, 13.785], [5.982, 9.21, 20.75], [7.86, 6.651, 23.955], [0.934, 3.378, 13.05], [7.858, 5.397, 22.37], [2.294, 9.057, 17.279], [9.613, 9.239, 22.862], [0.867, 1.4, 23.966], [6.218, 1.407, 20.034], [2.883, 6.635, 20.25], [1.072, 5.648, 16.994], [7.869, 2.872, 22.572], [9.608, 7.801, 24.386], [2.614, 4.758, 16.258], [2.631, 4.122, 20.787], [2.611, 9.239, 22.863], [4.36, 8.122, 22.575], [1.516, 1.671, 19.649], [5.302, 6.682, 19.36], [2.612, 5.359, 24.336], [9.616, 2.551, 24.392], [7.712, 9.442, 18.578], [0.861, 6.653, 23.959], [6.01, 8.61, 15.111], [0.489, 9.967, 14.504], [6.279, 7.588, 17.288], [2.641, 6.015, 13.084], [5.062, 0.698, 17.545], [7.641, 6.219, 12.546], [0.608, 5.88, 12.193], [3.137, 0.84, 15.768], [4.742, 4.512, 15.809], [10.59, 7.728, 13.55], [3.64, 3.599, 13.572], [4.183, 1.576, 19.419], [8.512, 3.965, 18.576], [8.357, 9.251, 14.282], [3.934, 8.884, 18.395], [0.883, 9.227, 18.762], [3.961, 7.876, 14.105], [4.331, 3.633, 18.69], [2.363, 2.438, 13.41], [9.952, 9.828, 16.789], [4.431, 6.814, 16.276], [7.01, 4.01, 14.1], [8.358, 3.916, 16.189]]}, "run_times": ["melt and quench of 2 cells with the learned potential PET-MAD, 64 runs (167 atoms): 3,600 to 5,682 s each on 4 vCPUs (AMD EPYC).", "r²SCAN relaxation, 127 runs (167 atoms): 162 to 1,112 s each on 16 vCPUs (AMD EPYC, Intel Xeon).", "HSE06 single point, 4 runs (167 atoms): 688 to 862 s each on 16 vCPUs (AMD EPYC, Intel Xeon)."]}